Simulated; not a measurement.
{"formula": "Ba3Pd7Ge4", "space_group": "C2/m", "property": "relaxed structure and formation energy", "method": {"name": "r²SCAN", "program": "dft", "known_error": "On alloys and other crystals with few anions or none in our tests, it missed measured formation enthalpies by 0.05 eV per atom and volumes by 1.5% on average. Its competing phases and elements may have used any of our builds. Put on one zero, their energies agreed within 0.13 meV per atom in nine of ten, but about one magnetic run in fifty ended in another state."}, "notes": ["A learned potential took the relaxation's first steps, and DFT finished it. No distortion of lower symmetry was looked for, except any that an order of spins or orbitals brings, so the crystal may be unstable against one.", "The hull is built from a list of measured and predicted phases of these elements, in the same method. Most of those were relaxed by a learned potential and then loosely by DFT, which in a few left the potential's cell as it was.", "In our tests the cohesive energies of 22 transition metals missed by 0.4 eV per atom on average, and a compound carries its elements' errors in proportion.", "The states at the Fermi level are averaged over about 0.1 eV.", "A label such as Ba1 counts that element's sites, in the structure's order.", "The formation energy is relative to bcc Ba, fcc Pd (ferromagnetic in r²SCAN, unlike the real metal; the moments lower that metal by about 10 meV per Pd atom) and diamond Ge.", "Our list of phases has no other structure of this formula, so none was compared."], "values": {"formation_energy_eV_per_atom": -0.606, "energy_above_hull_meV_per_atom": 110, "cohesive_energy_eV_per_atom": 4.2, "band_gap_eV": 0.0, "states_at_fermi_level_per_eV_per_atom": 0.51, "unenhanced_sommerfeld_coefficient_mJ_per_K2_per_mol_of_atoms": 1.21, "density_g_per_cm3": 7.8, "volume_Å3_per_atom": 22.01, "magnetic_order": "none", "dimensions_of_bonding": 3, "is_polar": false, "nearest_neighbours_Å": {"Pd–Ge": 2.44, "Ba–Pd": 3.23, "Ba–Ge": 3.31}, "neighbours": {"Ba1": "6 Ge (4 at 3.31 and 2 at 3.52 Å), 10 Pd (2 at 3.61, 4 at 3.88 and 4 at 4.11 Å) and 2 Ba at 4.06 Å", "Ba2": "10 Pd at 3.23 to 3.55 Å, 5 Ge (2 at 3.41, 2 at 3.50 and 1 at 3.87 Å) and 1 Ba at 4.06 Å [1 more Ge at 4.10 Å]", "Pd1": "2 Ge at 2.66 Å (180° apart), 4 Pd at 3.13 Å and 4 Ba at 3.27 Å", "Pd2": "3 Ge (2 at 2.44 and 1 at 2.48 Å), 4 Pd (2 at 2.96 and 2 at 3.04 Å) and 4 Ba (2 at 3.39, 1 at 3.52 and 1 at 3.61 Å) [1 more Pd at 3.55 Å]", "Pd3": "3 Ge (2 at 2.57 and 1 at 2.69 Å), 3 Pd (2 at 2.75 and 1 at 2.79 Å) and 5 Ba (1 at 3.23, 2 at 3.43 and 2 at 4.11 Å)", "Pd4": "3 Ge (1 at 2.45 and 2 at 2.56 Å), 5 Pd (1 at 2.79, 2 at 3.04 and 2 at 3.13 Å) and 2 Ba at 3.26 and 3.55 Å", "Ge1": "6 Pd at 2.56 to 2.69 Å and 3 Ba (2 at 3.41 and 1 at 3.52 Å) [1 more Ba at 4.10 Å]", "Ge2": "4 Pd (2 at 2.44, 1 at 2.45 and 1 at 2.48 Å) and 4 Ba (2 at 3.31 and 2 at 3.50 Å) [1 more Ba at 3.87 Å]"}, "shortest_distances_of_other_pairs_Å": {"Ge–Ge": 3.92}, "lowest_mixture_of_other_formulas": [{"formula": "BaPd3Ge", "space_group": "I4_1md", "share_of_atoms": 0.357, "formation_energy_eV_per_atom": -0.681, "structure_is_by_analogy": true}, {"formula": "BaPd5Ge3", "space_group": "Cmcm", "share_of_atoms": 0.321, "formation_energy_eV_per_atom": -0.649, "structure_is_from": "Alexandria"}, {"formula": "BaPdGe", "space_group": "P2_13", "share_of_atoms": 0.321, "formation_energy_eV_per_atom": -0.822, "structure_is_by_analogy": true}], "energy_above_that_mixture_meV_per_atom": 110}, "structure": {"cell": {"a": 16.821, "b": 4.222, "c": 11.131, "beta": 128.77}, "sites": [["Ba", "2a", 0, 0, 0], ["Ba", "4i", 0.3093, 0, 0.3108], ["Pd", "2c", 0, 0, 0.5], ["Pd", "4i", 0.1721, 0, 0.9093], ["Pd", "4i", 0.3057, 0, 0.5971], ["Pd", "4i", 0.4913, 0, 0.2842], ["Ge", "4i", 0.1013, 0, 0.3886], ["Ge", "4i", 0.3507, 0, 0.0062]], "relaxed_in": "r²SCAN", "before_relaxation": {"source": "a calculated one from the Alexandria database", "space_group": "C2/m", "cell": {"a": 17.042, "b": 4.24, "c": 11.165, "beta": 129.02}, "sites": [["Ba", "2a", 0, 0, 0], ["Ba", "4i", 0.3094, 0, 0.3112], ["Pd", "2c", 0, 0, 0.5], ["Pd", "4i", 0.171, 0, 0.9072], ["Pd", "4i", 0.3065, 0, 0.6018], ["Pd", "4i", 0.4914, 0, 0.2852], ["Ge", "4i", 0.1017, 0, 0.3882], ["Ge", "4i", 0.3499, 0, 0.003]]}}, "notes_on_the_results": {"notes": ["No lower state came from starting with parallel spins."]}, "run_times": {"relaxation_and_ground_state": ["The learned potential PET-MAD, first guess at the structure, which DFT may not use (14 atoms): 20 s on 4 vCPUs (AMD EPYC).", "r²SCAN single point, 2 runs (14 atoms): 36 s (120 k-points, light settings) and 41 s (40 k-points, spin-polarised) on 4 vCPUs (Intel Xeon).", "r²SCAN single point, 3 runs (14 atoms): from 9 s to 24 s (both of those: 120 k-points, spin-polarised, light settings) on 16 vCPUs, summing to 56 s.", "r²SCAN relaxation, 2 runs (14 atoms): 27 s (135 k-points, 5 steps) and 43 s (288 k-points, 4 steps) on 16 vCPUs (Intel Xeon).", "r²SCAN single point with band energies (14 atoms, 135 k-points, bands at 225 k-points): 55 s on 16 vCPUs (Intel Xeon).", "Together these used 55 vCPU-minutes."]}}